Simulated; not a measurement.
{"formula": "Hf2TiIn3", "space_group": "Cmmm", "property": "magnetocrystalline anisotropy and orbital moments", "method": {"name": "r²SCAN with spin–orbit coupling, in the projected form, by second variation, summed by tetrahedra", "program": "dft", "known_error": "On 20 ferromagnetic metals in our tests, given their measured structures and orders, it had the measured easy direction for 16 and the anisotropy constant within a factor of two for 10, but another order can reverse its sign. r²SCAN has no unique form for spins that can tilt. On 60 random magnets with small cells, in the DFT code but with smearing, older PAW data and coarser k-meshes, the spin–orbit part in its multicollinear form, which we trust less, differed from the projected form's by a median of 21%, and had the other sign for 6. In the projected form, second variation came within 10% of self-consistent runs for 56 of the 58 of those that had both."}, "notes": ["With so heavy an element, second variation can be a third off a self-consistent result.", "The anisotropy is for 0 K, and includes the dipolar energy. We haven't tested the orbital moments against measurements.", "The remaining notes are on the crystal's structure and ground state.", "r²SCAN can give a metal moments that are too large, or that the real one lacks, and can choose the wrong order."], "structure": {"cell": {"a": 4.329, "b": 12.967, "c": 4.419}, "sites": [["Hf", "4i", 0, 0.3356, 0], ["Ti", "2a", 0, 0, 0], ["In", "2c", 0.5, 0, 0.5], ["In", "4j", 0, 0.1644, 0.5]], "relaxed_in": "r²SCAN", "starting_structure": "a calculated one from the Alexandria database"}, "values": {"anisotropy_constant_MJ_per_m3": 0.32, "anisotropy_energy_meV_per_magnetic_atom": 0.25, "easy_axis": "a", "hard_axis": "c", "direction_is_clear_of_the_k_point_error": true, "orbital_moments_μB": {"spins along a": {"Hf": -0.014, "Ti": -0.067}, "spins along b": {"Hf": -0.016, "Ti": -0.06}}}, "ground_state": {"method": "r²SCAN", "program": "dft", "energy_above_hull_meV_per_atom": 0, "magnetic_order": "antiferromagnetic"}, "notes_on_the_results": {"notes": ["In the calculated order, spins are parallel out to 4.33 Å, and opposed in all of the Ti–Ti pairs at 4.42 Å and in all at 6.19 Å. The real crystal's pattern can be another.", "Spin–orbit coupling is added to the collinear state by second variation. In r²SCAN the spin moments within atomic spheres are Hf ±0.08, Ti ±1.02 μB.", "The easiest direction is a. Spins along b cost 0.247 meV per magnetic atom more, and along c, the hardest, 0.284. The barrier between the first two is K = 0.320 MJ/m³, to within about 0.043 from the k-points and how they are summed.", "In meV per magnetic atom, the energy along b less that along a is made of +0.212 from spin–orbit coupling in second variation with smearing, +0.032 from removing the smearing and +0.003 from the dipolar fields between the atoms (without a sample's shape). Half the change in each element's spin–orbit energy is Hf +0.192, Ti −0.004, In +0.036. That splits what two elements cause together equally between them, and would add up to the first part if second order were exact.", "Orbital moments are means over a site's atoms, projected on orthogonalised (Löwdin) atomic orbitals, in second variation, and positive where parallel to the atom's spin.", "The dipolar part is summed over the spin density of the run without spin–orbit coupling. It leaves out each atom's field on itself, taking an atom to be all the points that lie nearest to it.", "In its projected form, r²SCAN sees the spin density only along the direction that is being tested, so a tilt of the spins away from that direction has no exchange field.", "The finest k-mesh has 1,152 points. The directions' energies are summed on it by tetrahedra, which have no smearing but converge more slowly with the k-mesh. The density, the spin and orbital moments and the elements' shares have a Gaussian smearing of 0.1 eV. The PAW data and the cutoff, of 396 eV, are the defaults of the DFT code."]}, "run_times": {"this_property": ["r²SCAN single point (12 atoms, 144 k-points, spin-polarised): 11 s on 8 vCPUs (Intel Xeon).", "NumPy and SciPy, dipolar sum over the spin density: 3 s on 8 vCPUs (Intel Xeon).", "r²SCAN single point with force-theorem magnetic anisotropy, continued from the converged state (12 atoms, 144 k-points, 1,152-point k-mesh for the non-self-consistent bands, spin-polarised): 1.9 min on 8 vCPUs (Intel Xeon).", "Together these used 17 vCPU-minutes."]}}